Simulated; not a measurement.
{"formula": "Y3Ag3TiS8", "space_group": "R-3m", "property": "relaxed structure and formation energy", "method": {"name": "r²SCAN", "program": "dft", "known_error": "On compounds other than oxides and halides in our tests, it missed measured formation enthalpies by 0.06 eV per atom and volumes by 1.6% on average. Its competing phases and elements may have used any of our builds. Put on one zero, their energies agreed within 0.13 meV per atom in nine of ten, but about one magnetic run in fifty ended in another state."}, "notes": ["A learned potential took the relaxation's first steps, and DFT finished it. No distortion of lower symmetry was looked for, except any that an order of spins or orbitals brings, so the crystal may be unstable against one.", "The hull is built from a list of measured and predicted phases of these elements, in the same method. Most of those were relaxed by a learned potential and then loosely by DFT, which in a few left the potential's cell as it was.", "In our tests the cohesive energies of 22 transition metals missed by 0.4 eV per atom on average, and a compound carries its elements' errors in proportion.", "A label such as S1 counts that element's sites, in the structure's order.", "Our list of phases has no other structure of this formula, so none was compared.", "r²SCAN puts Cu's and Ag's filled d levels too high, so such a compound's gap is typically 0.6 to 1.1 eV too narrow, and can close."], "structure": {"cell": {"a": 7.798, "c": 18.936}, "sites": [["Ag", "9d", 0.5, 0, 0.5], ["Y", "9e", 0.5, 0, 0], ["Ti", "3a", 0, 0, 0], ["S", "6c", 0, 0, 0.2527], ["S", "18h", 0.1522, 0.8478, 0.0742]], "relaxed_in": "r²SCAN", "before_relaxation": {"source": "a calculated one from the Alexandria database", "space_group": "R-3m", "cell": {"a": 7.819, "c": 19.053}, "sites": [["Ag", "9d", 0.5, 0, 0.5], ["Y", "9e", 0.5, 0, 0], ["Ti", "3a", 0, 0, 0], ["S", "6c", 0, 0, 0.2526], ["S", "18h", 0.1521, 0.8479, 0.0739]]}}, "values": {"formation_energy_eV_per_atom": -1.488, "energy_above_hull_meV_per_atom": 65, "cohesive_energy_eV_per_atom": 4.77, "band_gap_eV": 0.9, "gap_is_direct": false, "least_direct_gap_eV": 1.05, "density_g_per_cm3": 4.47, "volume_Å3_per_atom": 22.16, "magnetic_order": "none", "dimensions_of_bonding": 3, "is_polar": false, "nearest_neighbours_Å": {"Ti–S": 2.49, "Y–S": 2.72, "Ag–S": 2.78}, "neighbours": {"Ag": "6 S at 2.78 Å [AgS₆ octahedron, angles 80 to 100°]", "Y": "6 S (2 at 2.72 and 4 at 2.74 Å) [YS₆ octahedron, angles 79 to 101°]", "Ti": "6 S at 2.49 Å [TiS₆ octahedron]", "S1": "3 Y at 2.72 Å and 3 Ag at 2.78 Å", "S2": "1 Ti at 2.49 Å, 2 Y at 2.74 Å and 2 Ag at 2.78 Å"}, "shortest_distances_of_other_pairs_Å": {"Ag–Y": 3.88, "Ag–Ti": 3.88, "Ag–Ag": 3.9, "Y–Y": 3.9, "Y–Ti": 3.9}, "lowest_mixture_of_other_formulas": [{"formula": "YAgS2", "space_group": "Pnma", "share_of_atoms": 0.8, "formation_energy_eV_per_atom": -1.566, "structure_is_by_analogy": true}, {"formula": "TiS2", "space_group": "P-3m1", "share_of_atoms": 0.2, "formation_energy_eV_per_atom": -1.498, "structure_is_from": "the Materials Project"}], "energy_above_that_mixture_meV_per_atom": 65}, "notes_on_the_results": {"notes": ["Through its 6 S, Ag shares edges with 4 Ag, 4 Y and 2 Ti, and corners with 6 Y. Through its 6 S, Y shares edges with 4 Ag, 4 Y and 2 Ti, and corners with 6 Ag. Through its 6 S, Ti shares edges with 6 Ag and 6 Y.", "The formation energy is relative to fcc Ag, hcp Y (ferromagnetic in r²SCAN, unlike the real metal; the moments lower that metal by about 40 meV per Y atom), ω-Ti (lower in r²SCAN than its usual form) and orthorhombic S₈.", "No moments survive from a start with parallel spins.", "The band gap is indirect, from the zone-boundary point k = (0.5, 0, 0.5) to the zone-boundary point k = (0, 0, 1.5). The least direct gap lies at the zone-boundary point k = (0.5, 0, 0.5). Here k is in the reciprocal axes of the conventional cell."]}, "run_times": {"relaxation_and_ground_state": ["The learned potential PET-MAD, first guess at the structure, which DFT may not use (15 atoms): 11 s on 4 vCPUs (Intel Xeon).", "r²SCAN single point, 2 runs (15 atoms): 13 s (3×3×3 k-mesh, spin-polarised) and 14 s (5×5×5 k-mesh) on 4 vCPUs (AMD EPYC).", "r²SCAN relaxation (15 atoms, 3×3×3 k-mesh, 5 steps): 14 s on 4 vCPUs (AMD EPYC).", "r²SCAN single point with band energies, 2 runs (15 atoms, 4×4×4 k-mesh): 9 s (bands at 45 k-points) and 11 s (bands at 62 k-points) on 16 vCPUs (AMD EPYC).", "Together these used 8.8 vCPU-minutes."]}}